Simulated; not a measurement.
{"formula": "Ti2Pd3Sb", "space_group": "C2/m", "property": "electric field gradients and quadrupole couplings", "method": {"name": "r²SCAN", "program": "our DFT code", "known_error": "In our tests on 74 crystals, none a known magnet or with a U, 83 quadrupole couplings lay typically 10% from the measured ones, but small ones can be far off, and in four salts with nearly degenerate d orbitals Fe's Mössbauer splittings were mostly 1.6 to 3 times too large."}, "notes": ["The gradients are for atoms at rest. Vzz is the tensor's principal value of largest size. A coupling is the size of eQVzz/h, for the isotope's tabulated quadrupole moment Q (Stone, IAEA, INDC(NDS)-0833, 2021). A site's number counts its element's sites in the structure's order.", "Spin–orbit coupling is left out, which can move the gradients at and beside Sb. In our tests it moved some heavy elements' by next to nothing, and Bi's in Bi₂Se₃ by over half.", "The gradients are those of the magnetic state, whose order, uneven filling of the orbitals or slight distortion can give a site a gradient or an asymmetry that the structure's symmetry forbids. Where it makes a site's atoms differ, the largest is given. An NQR line leaves out the hyperfine field of that order, which would split it.", "The remaining notes are on the crystal's structure and ground state.", "r²SCAN can give a metal moments that are too large, or that the real one lacks, and can choose the wrong order."], "caution": "Some of these results are doubtful; see the notes after them.", "values": {"sites": {"Ti1": {"Vzz_1e21_V_per_m2": 1.77, "asymmetry": 0.65, "isotope": "49Ti", "quadrupole_coupling_size_MHz": 10.6, "highest_NQR_line_MHz": 2.17}, "Ti2": {"Vzz_1e21_V_per_m2": 1.57, "asymmetry": 0.93, "isotope": "49Ti", "quadrupole_coupling_size_MHz": 9.39, "highest_NQR_line_MHz": 1.83}, "Ti3": {"Vzz_1e21_V_per_m2": -0.9, "asymmetry": 0.71, "isotope": "49Ti", "quadrupole_coupling_size_MHz": 5.37, "highest_NQR_line_MHz": 1.09}, "Pd1": {"Vzz_1e21_V_per_m2": 4.0, "asymmetry": 0.94, "isotope": "105Pd", "quadrupole_coupling_size_MHz": 63.9, "highest_NQR_line_MHz": 17.1}, "Pd2": {"Vzz_1e21_V_per_m2": 3.3, "asymmetry": 0.19, "isotope": "105Pd", "quadrupole_coupling_size_MHz": 52.7, "highest_NQR_line_MHz": 15.7}, "Pd3": {"Vzz_1e21_V_per_m2": 4.52, "asymmetry": 0.45, "isotope": "105Pd", "quadrupole_coupling_size_MHz": 72.2, "highest_NQR_line_MHz": 20.9}, "Sb": {"Vzz_1e21_V_per_m2": 22.3, "asymmetry": 0.2, "Vzz_axis": "at 51° to its shortest bond (to Pd)", "isotope": "121Sb", "quadrupole_coupling_size_MHz": 293, "highest_NQR_line_MHz": 87.3}}}, "structure": {"cell": {"a": 8.772, "b": 4.049, "c": 11.489, "beta": 106.09}, "sites": [["Ti", "2a", 0, 0, 0], ["Ti", "2c", 0, 0, 0.5], ["Ti", "4i", 0.3318, 0, 0.34], ["Pd", "4i", 0.0052, 0, 0.7416], ["Pd", "4i", 0.3297, 0, 0.0819], ["Pd", "4i", 0.338, 0, 0.5742], ["Sb", "4i", 0.3381, 0, 0.8304]], "relaxed_in": "r²SCAN", "starting_structure": "a calculated one from the Alexandria database"}, "ground_state": {"method": "r²SCAN", "program": "our DFT code", "energy_above_hull_meV_per_atom": 112, "magnetic_order": "ferromagnetic", "kind_of_order_is_decided_in_this_method": false}, "notes_on_the_results": {"notes": ["By Löwdin's projections, Sb's p orbital along the axis of Vzz holds 1.13 electrons, and the two across it 1.29 each on average. These counts move charge from anions to cations, so they compare only between sites with like neighbours, and to about 0.03 electron. In our tests an imbalance of under 0.2 electron followed the gradient poorly.", "The gradient at Pd1, Pd2 and Pd3 is what is left of large parts that cancel. In our repeats of gradients over 0.3 × 10²¹ V/m² that passed our other checks, our DFT code's and VASP's sizes differed by over a quarter at 3 of 36 sites of Pd and 12 of 55 of Pt.", "At Ti1, Ti2, Ti3, Pd1, Pd2 and Pd3, a coarser mesh of k-points may change the gradient by up to a quarter, or by 0.04 × 10²¹ V/m² where it is small.", "Where the asymmetry is near 1, Vzz's sign and axis say little.", "The remaining notes are on the crystal's structure and ground state.", "The magnetic order is undecided, since the lowest states are too close to rank with confidence."]}, "run_times": {"this_property": ["Our DFT code, r²SCAN single point with electric field gradients, 2 runs (12 atoms, spin-polarised): 2.6 min (540 k-points) and 3.7 min (1,080 k-points) on 16 vCPUs (Intel Xeon).", "Our DFT code, r²SCAN single point (12 atoms, 576 k-points, spin-polarised): 90 s on 16 vCPUs (Intel Xeon).", "Together these used 2.1 vCPU-hours."]}}